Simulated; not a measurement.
{"formula": "V2Mo2O11", "space_group": "R-3m", "property": "vacancy", "of": {"defect": "V vacancy", "charge": 0}, "method": {"name": "r²SCAN+rVV10 supercell, relaxed in a fixed cell", "program": "dft", "known_error": "In 25 pure metals the vacancy's energy was 0.3 eV from the measured one on average and up to 1.1 eV off, and five vacancies other than O's in compounds with a gap were 0.2 to 1.1 eV too low; no alloy or metallic compound was checked, and of magnetic compounds only two oxides, whose O vacancies were 0.3 and 0.9 eV too high."}, "notes": ["Only the neutral defect was calculated, though in a crystal with a gap a charged one may cost less."], "caution": "Some of these results are doubtful; see the notes after them.", "values": {"formation_energy_with_its_atom_put_in_its_element_eV": null, "element_as": null, "change_of_net_moment_muB": null}, "structure": {"cell": {"a": 5.393, "c": 24.456}, "sites": [["V", "6c", 0, 0, 0.1304], ["Mo", "6c", 0, 0, 0.387], ["O", "6c", 0, 0, 0.317], ["O", "9d", 0.5, 0, 0.5], ["O", "18h", 0.1559, 0.8441, 0.0795]], "relaxed_in": "r²SCAN+rVV10", "starting_structure": "a calculated one from the Open Quantum Materials Database"}, "ground_state": {"method": "r²SCAN+rVV10", "program": "dft", "energy_above_hull_meV_per_atom": 117, "magnetic_order": "none"}, "notes_on_the_results": {"notes": ["Another defect let the crystal relax to a form that is 42 meV per atom lower, so the crystal is unstable at 0 K, and these numbers are for the undistorted form.", "Its energy isn't settled. Of the 19 atoms over 5.3 Å away, it moves 7 by more than the 0.5 Å that is allowed. The largest such move is Mo's 1.16 Å, so the supercell may be too small for it, or the crystal unstable. With the atom put back, the supercell doesn't return to the crystal's state, but stays 0.57 eV above it. In a supercell of 60 atoms that repeats every 10.3 Å, the calculation gave 7.64 eV for the vacancy, against bcc V (space group Im-3m). That is after 1.10 eV was taken off, by an estimate, for electrons or holes that crowd the bands. Relaxed again without the vacancy, the supercell stays 0.57 eV above the undistorted crystal, so the vacancy is set against the undistorted one, with only 0.05 eV taken off for that. A lone vacancy's energy in this crystal may be very different, so nothing here counts as a value. A learned potential (PET-OMat) finds the crystal itself ready to distort, which may be its own error, so DFT started from the undistorted crystal. There was no general search for other minima, and one may be lower. Eight further starting structures for DFT had a new bond or two between the vacancy's anions, or one anion moved into the empty site. One of the first kind gave the lowest form.", "The remaining notes are on the crystal's structure and ground state.", "At its size, the gap in r²SCAN+rVV10 is typically 20 to 40% too narrow, by our tests, and can be under half the real one."]}, "run_times": {"this_property": ["The learned potential PET-OMat, relaxations of a supercell with a vacancy (59 atoms, 1 defect position): 2.2 min on 16 vCPUs (AMD EPYC).", "r²SCAN+rVV10 relaxation in a fixed cell, 19 runs (16 k-points): from 41 s (59 atoms, 13 steps) to 5.9 min (59 atoms, spin-polarised, 34 steps) on 16 vCPUs (AMD EPYC), summing to 46 min.", "r²SCAN+rVV10 single point, 23 runs: from 23 s (59 atoms, 16 k-points, spin-polarised) to 2.8 min (59 atoms, 4×4×4 k-mesh, spin-polarised) on 16 vCPUs (AMD EPYC), summing to 20 min.", "r²SCAN+rVV10 single point, 2 runs (15 atoms): 8 s (256 k-points) and 12 s (64 k-points) on 4 vCPUs (Intel Xeon).", "Together these used 18 vCPU-hours.", "Its runs, timed or not, include those on the perfect crystal, but not any shared ones behind its element's energy."]}}